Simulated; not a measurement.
{"formula": "Al4(PO4)3(OH)3", "space_group": "C2/c", "property": "electric field gradients and quadrupole couplings", "method": {"name": "r²SCAN", "program": "dft", "known_error": "In our tests on 74 crystals, 83 quadrupole couplings of various elements lay typically 10% from the measured ones, and within 25% four times in five, though small ones can be far off."}, "notes": ["The gradients are for atoms at rest. Vzz is the tensor's principal value of largest size. A coupling is the size of eQVzz/h, for the isotope's tabulated quadrupole moment Q (Stone, IAEA, INDC(NDS)-0833, 2021). A site's number counts its element's sites in the structure's order.", "Our tests had no ²H. Where water or a CH₃, NH₃ or NH₄ group turns, a measured coupling is an average, and can be far smaller.", "The remaining notes are on the crystal's structure and ground state.", "The gap in r²SCAN is typically 20 to 30% too narrow, by our tests."], "caution": "Some of these results are doubtful; see the notes after them.", "values": {"sites": {"Al1": {"Vzz_1e21_V_per_m2": 0.7, "asymmetry": 0.14, "Vzz_axis": "at 45° to its shortest bond (to O)", "isotope": "27Al", "quadrupole_coupling_size_MHz": 2.49, "highest_NQR_line_MHz": 0.744}, "Al2": {"Vzz_1e21_V_per_m2": 1.48, "asymmetry": 0.53, "Vzz_axis": "towards a neighbouring O", "isotope": "27Al", "quadrupole_coupling_size_MHz": 5.26, "highest_NQR_line_MHz": 1.5}, "H1": {"Vzz_1e21_V_per_m2": 4.14, "asymmetry": 0.11, "isotope": "2H", "quadrupole_coupling_size_MHz": 0.286, "highest_NQR_line_MHz": 0.222}, "H2": {"Vzz_1e21_V_per_m2": 3.81, "asymmetry": 0.07, "isotope": "2H", "quadrupole_coupling_size_MHz": 0.263, "highest_NQR_line_MHz": 0.202}, "P1": {"Vzz_1e21_V_per_m2": -2.92, "asymmetry": 0.56}, "P2": {"Vzz_1e21_V_per_m2": 2.11, "asymmetry": 0.29}, "O1": {"Vzz_1e21_V_per_m2": -12.3, "asymmetry": 0.98, "isotope": "17O", "quadrupole_coupling_size_MHz": 7.61, "highest_NQR_line_MHz": 2.02}, "O2": {"Vzz_1e21_V_per_m2": 9.8, "asymmetry": 0.08, "isotope": "17O", "quadrupole_coupling_size_MHz": 6.07, "highest_NQR_line_MHz": 1.82}, "O3": {"Vzz_1e21_V_per_m2": 9.56, "asymmetry": 0.68, "isotope": "17O", "quadrupole_coupling_size_MHz": 5.92, "highest_NQR_line_MHz": 1.65}, "O4": {"Vzz_1e21_V_per_m2": 10.8, "asymmetry": 0.02, "isotope": "17O", "quadrupole_coupling_size_MHz": 6.68, "highest_NQR_line_MHz": 2.0}, "O5": {"Vzz_1e21_V_per_m2": 10.2, "asymmetry": 0.68, "isotope": "17O", "quadrupole_coupling_size_MHz": 6.31, "highest_NQR_line_MHz": 1.76}, "O6": {"Vzz_1e21_V_per_m2": 10.1, "asymmetry": 0.45, "isotope": "17O", "quadrupole_coupling_size_MHz": 6.27, "highest_NQR_line_MHz": 1.81}, "O7": {"Vzz_1e21_V_per_m2": 10.2, "asymmetry": 0.2, "isotope": "17O", "quadrupole_coupling_size_MHz": 6.31, "highest_NQR_line_MHz": 1.88}, "O8": {"Vzz_1e21_V_per_m2": 10.5, "asymmetry": 0.13, "isotope": "17O", "quadrupole_coupling_size_MHz": 6.49, "highest_NQR_line_MHz": 1.94}}}, "structure": {"cell": {"a": 18.992, "b": 7.173, "c": 7.157, "beta": 101.81}, "sites": [["Al", "8f", 0.076, 0.2291, 0.159], ["Al", "8f", 0.1676, 0.4943, 0.8477], ["H", "4e", 0, 0.0033, 0.25], ["H", "8f", 0.2018, 0.293, 0.1084], ["P", "4e", 0, 0.6175, 0.25], ["P", "8f", 0.1686, 0.1336, 0.5885], ["O", "4e", 0, 0.1381, 0.25], ["O", "8f", 0.0213, 0.262, 0.9237], ["O", "8f", 0.0645, 0.4886, 0.2381], ["O", "8f", 0.1117, 0.0082, 0.1058], ["O", "8f", 0.1414, 0.2559, 0.4068], ["O", "8f", 0.1613, 0.3791, 0.0924], ["O", "8f", 0.1827, 0.2659, 0.7586], ["O", "8f", 0.2378, 0.0376, 0.5674]], "relaxed_in": "r²SCAN", "starting_structure": "a measured one from the Crystallography Open Database"}, "ground_state": {"method": "r²SCAN", "program": "dft", "energy_above_hull_meV_per_atom": 0, "magnetic_order": "none"}, "notes_on_the_results": {"notes": ["By Löwdin's projections, Al1's p orbital along the axis of Vzz holds 0.39 electrons, and the two across it 0.40 each on average; Al2's p orbital along the axis of Vzz holds 0.39 electrons, and the two across it 0.41 each on average. These counts move charge from anions to cations, so they compare only between sites with like neighbours, and to about 0.03 electron. In our tests an imbalance of under 0.2 electron followed the gradient poorly.", "Where the asymmetry is near 1, Vzz's sign and axis say little."]}, "run_times": {"this_property": ["r²SCAN single point with electric field gradients (50 atoms, 84 k-points): 18 s on 16 vCPUs (AMD EPYC).", "r²SCAN single point (50 atoms, 84 k-points): 31 s on 16 vCPUs (AMD EPYC).", "Together these used 13 vCPU-minutes."]}}